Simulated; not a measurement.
{"formula": "Na2MnCl4", "space_group": "Pbam", "property": "Bader charges", "method": {"name": "r²SCAN+U (U = 1.7 eV on Mn), with Bader's analysis of the density", "program": "our DFT code", "known_error": "In our tests on over 100 crystals, our DFT code's and VASP's mean charges of an element differed by 0.01 e in the median, and by about 0.3 e at most, in perchlorates, where our DFT code's match a calculation with all the electrons."}, "notes": ["A Bader charge is not an oxidation state: in a salt it's usually smaller, and in an alloy it also counts how the atoms share the space.", "Our own script averages the atoms' charges, and gives any maximum of the density on a bond between two like atoms of a non-metal or metalloid to those atoms.", "The remaining notes are on the crystal's structure and ground state.", "A real form can lie above another if it is made at high pressure or temperature. DFT can also misrank two forms, as r²SCAN puts rutile above anatase, and hcp Co above bcc.", "In our tests on five chlorides and bromides, the gap in r²SCAN with a U was up to 1.5 eV too narrow.", "r²SCAN+U can choose the wrong magnetic order, or give one to a crystal that really has none."], "caution": "The crystal's structure or ground state is in some doubt; see the notes after the results.", "structure": {"cell": {"a": 6.918, "b": 11.899, "c": 3.845}, "sites": [["Na", "4g", 0.086, 0.319, 0], ["Mn", "2b", 0, 0, 0.5], ["Cl", "4g", 0.2405, 0.044, 0], ["Cl", "4h", 0.1223, 0.8018, 0.5]], "relaxed_in": "r²SCAN+U (U = 1.7 eV on Mn)", "starting_structure": "a measured one from the Crystallography Open Database"}, "values": {"mean_charges_e": {"Na": 0.89, "Mn": 1.46, "Cl": -0.81}, "mean_basin_volumes_Å3": {"Na": 9.6, "Mn": 11.5, "Cl": 31.4}}, "ground_state": {"method": "r²SCAN+U", "program": "our DFT code", "energy_above_hull_meV_per_atom": 8, "magnetic_order": "antiferromagnetic", "kind_of_order_is_decided_in_this_method": false}, "notes_on_the_results": {"notes": ["The remaining notes are on the crystal's structure and ground state.", "The crystal lies 8 meV per atom above another structure of this formula, one from Alexandria in space group Cmmm.", "The magnetic order is undecided, since the lowest states are too close to rank with confidence.", "The gap depends on the order: in r²SCAN+U and on the same k-points, another state, with a net moment of 5.0 μB per formula unit, has a gap that is 0.11 eV narrower."]}, "run_times": {"this_property": ["Our DFT code, r²SCAN+U single point with Bader charges (14 atoms, 120 k-points, spin-polarised): 22 s on 16 vCPUs (AMD EPYC)."]}}